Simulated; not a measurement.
{"formula": "Nd2Zr2O7", "space_group": "Fd-3m", "property": "dielectric response", "method": {"name": "r²SCAN perturbation theory, at 0 K", "program": "our DFT code", "known_error": "In our tests against measurements, in r²SCAN, electronic permittivities under 5, in transition metals' compounds, were typically 10% off (4 crystals), and static ones from 20 to 40 were 16% off (20, mostly measured at room temperature); in oxides with 4f in the core, three electronic ones were within 7%."}, "notes": ["The indices and the reflectance, at normal incidence, hold well below the gap and above the vibrations, and the polarisability is by Clausius and Mossotti's relation.", "Tensors have x along a and y in the plane of a and b, and a Born tensor is that of the atom at its site's listed position, with a row for each direction of the field. An element's sites are numbered in the structure's order.", "The listed frequencies are harmonic, at Γ and transverse, with each degenerate set given once. Stability away from Γ wasn't calculated.", "The remaining notes are on the crystal's structure and ground state.", "Nd is calculated as trivalent, with its 4f electrons held in the core, so their moment and levels are left out. Its PAW file is pslibrary's, regenerated with an added f projector that was set by agreement with VASP.", "The gap in r²SCAN is usually too narrow, but the 4f levels that are left out, above all Pr's and Tb's, can really lie inside a wide gap, and make the real one narrower still."], "caution": "The crystal's structure or ground state is in some doubt; see the notes after the results.", "structure": {"origin_choice": 2, "cell": {"a": 10.709}, "sites": [["Nd", "16c", 0, 0, 0], ["Zr", "16d", 0.5, 0.5, 0.5], ["O", "8a", 0.125, 0.125, 0.125], ["O", "48f", 0.4157, 0.125, 0.125]], "relaxed_in": "r²SCAN", "starting_structure": "a measured one from the Crystallography Open Database"}, "values": {"static_permittivity": 33.4, "electronic_permittivity": 4.44, "ionic_permittivity": 28.9, "refractive_index": 2.11, "principal_refractive_indices": [2.108, 2.108, 2.108], "birefringence": 0.0, "reflectance_below_the_gap": 0.127, "electronic_polarisability_Å3_per_formula_unit": 19.6, "static_permittivity_tensor": [[33.4, 0, 0], [0, 33.4, 0], [0, 0, 33.4]], "electronic_permittivity_tensor": [[4.44, 0, 0], [0, 4.44, 0], [0, 0, 4.44]], "born_charges_e": [{"site": "Nd", "mean": 4.1, "tensor": [[4.1, 0.1, 0.1], [0.1, 4.1, 0.1], [0.1, 0.1, 4.1]]}, {"site": "Zr", "mean": 5.62, "tensor": [[5.62, -0.35, -0.35], [-0.35, 5.62, -0.35], [-0.35, -0.35, 5.62]]}, {"site": "O1", "mean": -2.8}, {"site": "O2", "mean": -2.77, "tensor": [[-2.45, 0, 0], [0, -2.93, -1.0], [0, -1.0, -2.93]]}], "infrared_active_frequencies_cm-1": [93, 123, 191, 216, 327, 385, 497], "permittivity_that_each_adds": [4.46, 7.28, 8.69, 0.19, 7.52, 0.08, 0.71], "other_optical_frequencies_cm-1": [45, 85, 132, 133, 238, 250, 287, 293, 307, 325, 361, 387, 411, 490, 532, 559, 563, 752], "highest_polar_longitudinal_frequency_cm-1": 667}, "measured": ["Measured: static permittivity 23.4 (ceramic)."], "ground_state": {"method": "r²SCAN", "program": "our DFT code", "energy_above_hull_meV_per_atom": 0, "magnetic_order_without_4f_moments": "none"}, "notes_on_the_results": {"notes": ["Of the 28.9 that the ions add to the mean permittivity, 8.69 comes from the vibration at 191 cm⁻¹ (kinetic energy 48% Zr and 42% O), 7.52 from that at 327 cm⁻¹ (51% Zr and 40% O) and 7.28 from that at 123 cm⁻¹ (79% Nd and 12% O). The lowest vibration that adds 0.1 or more is at 93 cm⁻¹ (44% Nd, 44% Zr and 13% O), and adds 4.46. The polar vibrations' mean frequency, weighted by what each adds and taken over inverse squares, is 149 cm⁻¹.", "The lowest optical vibration's kinetic energy is 99% Nd, and the highest one's 100% O.", "The structure's symmetry forbids piezoelectricity.", "The remaining notes are on the crystal's structure and ground state.", "Learned potentials relaxed some other structures of this formula and put them higher, and DFT didn't calculate them, so one may still be lower."]}, "run_times": {"this_property": ["Our DFT code, r²SCAN DFPT Γ-point phonons, permittivity and Born charges with their ground state (22 atoms, 3×3×3 k-mesh, 4×4×4 k-mesh for the field's response in a reduced basis): 2.6 min on 16 vCPUs (AMD EPYC)."]}}